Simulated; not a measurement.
{"formula": "Ca5(PO4)3Cl", "space_group": "P6_3/m", "property": "effective masses", "method": {"name": "r²SCAN without spin–orbit coupling or phonons, as the bare bands' conductivity masses, averaged over each edge's carriers at 300 K", "program": "The DFT code and BoltzTraP2 26.3.1", "known_error": "We have no test on bands as narrow as its holes', whose masses depend strongly on the functional, and whose real carriers often hop as small polarons, while in our tests the electrons' masses of 12 semiconductors were 8% off HSE06's."}, "notes": ["A carrier's mass is the harmonic mean over directions.", "The distance to the next band is the least at one k-point, among the states within 0.1 eV of the edge.", "The remaining notes are on the crystal's structure and ground state.", "The gap in r²SCAN is typically 20 to 30% too narrow, by our tests."], "values": {"electron_mass_mₑ": 0.55, "electron_masses_by_direction_mₑ": {"in the ab plane": 0.59, "along c": 0.48}, "electron_density_of_states_mass_mₑ": 0.54, "effective_density_of_conduction_states_at_300_K_per_cm3": 9.8e+18, "conduction_bottom_at": "Γ", "distance_to_the_next_conduction_band_eV": 0.24, "hole_mass_mₑ": 4.7, "hole_masses_by_direction_mₑ": {"in the ab plane": 4.7, "along c": 4.6}, "hole_density_of_states_mass_mₑ": 7.5, "effective_density_of_valence_states_at_300_K_per_cm3": 5.2e+20, "valence_top_at": "M", "distance_to_the_next_valence_band_eV": 0.0}, "structure": {"cell": {"a": 9.709, "c": 6.674}, "sites": [["Ca", "4f", "1/3", "2/3", 0.0046], ["Ca", "6h", 0.2627, 0.0167, 0.25], ["P", "6h", 0.4121, 0.3792, 0.25], ["O", "6h", 0.1458, 0.6472, 0.25], ["O", "6h", 0.5344, 0.131, 0.25], ["O", "12i", 0.0855, 0.3554, 0.5644], ["Cl", "2b", 0, 0, 0]], "relaxed_in": "r²SCAN", "starting_structure": "a calculated one from the Materials Project"}, "ground_state": {"method": "r²SCAN", "program": "dft", "energy_above_hull_meV_per_atom": 0, "magnetic_order": "none"}, "run_times": {"this_property": ["r²SCAN single point with band energies, 5 runs (42 atoms, 36 k-points): from 15 s (bands at 20 k-points) to 80 s (bands at 320 k-points) on 16 vCPUs (AMD EPYC), summing to 4.5 min.", "BoltzTraP2, band interpolation and Boltzmann transport (42 atoms, 13 bands, 212 irreducible k-points): 6 s on 4 vCPUs (AMD EPYC).", "Together these used 72 vCPU-minutes."]}}